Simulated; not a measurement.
{"formula": "FeVO4", "space_group": "P-1", "property": "magnetic ordering temperature, exchange couplings and magnons", "method": {"name": "r²SCAN+U+rVV10 (U = 2.5 eV on Fe and 1 eV on V) fit to collinear orders' energies, with a classical Monte Carlo", "program": "The DFT code and UppASD 6.0.2", "known_error": "On oxides and fluorides with a U it was mostly too low, and came within a quarter of the measured ordering temperature for 7 of 9 in our first test but only 1 of 11 in a second, where it gave 0.1 to 2 times the measured one, and it was far too high for a ferromagnetic iodide."}, "notes": ["These values belong to the calculated collinear order, which may well not be the real one, and another order would have others.", "The couplings are from the energies of collinear orders, with the relaxed crystal held. 23 runs were made, in cells of up to 48 atoms. The k-meshes have 18 to 36 points.", "The model leaves out anisotropy, which can hold a collinear order against a small gain.", "The Curie–Weiss temperature is much rougher than an ordering temperature, and can have the wrong sign where couplings compete.", "A coupling's neighbours are the number of such pairs that an atom of its first site has, on average.", "With the same couplings, quantum spins S would have mean-field and Curie–Weiss temperatures (S + 1)/S times as large as these classical ones.", "With a U the couplings and magnons may still be too strong. Classical spins order too low, which can hide that in the temperature.", "The remaining notes are on the crystal's structure and ground state.", "In our tests on oxides, the gap in r²SCAN with a U missed measured ones by 0.5 eV on average, and was about as often too wide as too narrow.", "r²SCAN+U+rVV10 can choose the wrong magnetic order, or give one to a crystal that really has none."], "caution": "Some of these results are doubtful; see the notes after them.", "values": {"neel_temperature_K": null, "mean_field_temperature_K": null, "curie_weiss_temperature_K": -74, "model_keeps_the_order": false, "magnon_bandwidth_meV": null, "mean_spins_with_what_they_induce_μB": {"Fe": 5.0}, "chief_couplings": [{"pair": "Fe–Fe", "distance_Å": 3.08, "neighbours": 1, "spins": "opposed", "J_meV": -11.4}, {"pair": "Fe–Fe", "distance_Å": 3.11, "neighbours": 1, "spins": "parallel", "J_meV": 0.6}, {"pair": "Fe–Fe", "distance_Å": 4.88, "neighbours": 2, "spins": "opposed", "J_meV": -0.8}, {"pair": "Fe–Fe", "distance_Å": 4.92, "neighbours": 1, "spins": "parallel", "J_meV": -1.7}, {"pair": "Fe–Fe", "distance_Å": 4.92, "neighbours": 1, "spins": "opposed", "J_meV": -1.1}, {"pair": "Fe–Fe", "distance_Å": 5.06, "neighbours": 1, "spins": "opposed", "J_meV": -0.7}, {"pair": "Fe–Fe", "distance_Å": 5.13, "neighbours": 2, "spins": "opposed", "J_meV": -0.6}, {"pair": "Fe–Fe", "distance_Å": 5.53, "neighbours": 1, "spins": "opposed", "J_meV": -0.5}, {"pair": "Fe–Fe", "distance_Å": 5.76, "neighbours": 1, "spins": "parallel", "J_meV": -0.31}, {"pair": "Fe–Fe", "distance_Å": 5.79, "neighbours": 1, "spins": "parallel", "J_meV": -0.9}, {"pair": "Fe–Fe", "distance_Å": 5.93, "neighbours": 2, "spins": "opposed", "J_meV": -0.12}, {"pair": "Fe–Fe", "distance_Å": 6.21, "neighbours": 1, "spins": "parallel", "J_meV": -0.06}, {"pair": "Fe–Fe", "distance_Å": 6.45, "neighbours": 2, "spins": "parallel", "J_meV": 0.14}, {"pair": "Fe–Fe", "distance_Å": 6.49, "neighbours": 2, "spins": "parallel", "J_meV": -0.15}]}, "structure": {"cell": {"a": 4.884, "b": 5.132, "c": 5.929, "alpha": 89.75, "beta": 72.55, "gamma": 80.79}, "sites": [["Fe", "2i", 0.0142, 0.2467, 0.3507], ["V", "2i", 0.3624, 0.1918, 0.7758], ["O", "2i", 0.2119, 0.3873, 0.5825], ["O", "2i", 0.238, 0.9065, 0.7982], ["O", "2i", 0.256, 0.8884, 0.3458], ["O", "2i", 0.265, 0.334, 0.0499]], "relaxed_in": "r²SCAN+U+rVV10 (U = 2.5 eV on Fe and 1 eV on V)", "starting_structure": "a calculated one from the Alexandria database"}, "ground_state": {"method": "r²SCAN+U+rVV10", "program": "dft", "energy_above_hull_meV_per_atom": 6, "magnetic_order": "antiferromagnetic"}, "notes_on_the_results": {"notes": ["They are fitted to E = −Σ J e·e over pairs of unit vectors, so a positive J favours parallel spins. There are 15 couplings, out to 6.5 Å, which take in those of longer bonds. Of the couplings, 1 is too small to tell from none, and taken as none. The fit misses the energies by 0.04 meV per spin, where those energies span 17 meV per spin.", "All of one atom's couplings add up to: Fe +14.5 meV. In such a sum each counts as positive where it favours this order. In the model, parallel spins lie 17 meV per spin above this order, with the structure held.", "Cooled in UppASD, the model ends in a spiral or canted state, 0.18 meV per spin below this order. That gain is 2.4% of the cooled state's energy. In that state the Fe–Fe pairs at 4.88 Å that are opposed in this order have a mean cosine of −0.60, and the Fe–Fe pairs at 4.92 Å that are parallel in this order have a mean cosine of −0.08.", "In a classical Monte Carlo (UppASD) the cooled state orders at 14 K, against 57 K in mean field. Since that state isn't the collinear order that was calculated, neither of its temperatures is given as a value.", "The remaining notes are on the crystal's structure and ground state.", "The crystal's relaxation began in space group P2_1/c with 24 atoms in the primitive cell, and didn't keep that symmetry.", "The crystal's strongest bonds, judged by their lengths, formed layers before its relaxation, and now form a three-dimensional network.", "The crystal lies 6 meV per atom above another structure of this formula, a measured one (COD 1544379) in space group Cmcm."]}, "run_times": {"this_property": ["r²SCAN+U+rVV10 single point, 23 runs (spin-polarised): from 9 s (48 atoms, 18 k-points) to 80 s (48 atoms, 24 k-points) on 16 vCPUs, summing to 7.7 min.", "UppASD, classical Heisenberg Monte Carlo temperature scan with the model's ground state (4 spins and 38 couplings per cell, supercells of some thousands of spins): 40 s on 16 vCPUs (AMD EPYC).", "Together these used 2.2 vCPU-hours."]}}